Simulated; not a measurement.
{"formula": "GeO2", "space_group": "I-4m2", "property": "electric field gradients and quadrupole couplings", "method": {"name": "r²SCAN", "program": "dft", "known_error": "In our tests on 74 crystals, 83 quadrupole couplings of various elements lay typically 10% from the measured ones, and within 25% four times in five, though small ones can be far off."}, "notes": ["The gradients are for atoms at rest. Vzz is the tensor's principal value of largest size. A coupling is the size of eQVzz/h, for the isotope's tabulated quadrupole moment Q (Stone, IAEA, INDC(NDS)-0833, 2021). A site's number counts its element's sites in the structure's order.", "The remaining notes are on the crystal's structure and ground state.", "The gap in r²SCAN is typically 20 to 30% too narrow, by our tests."], "structure": {"cell": {"a": 9.017, "c": 5.05}, "sites": [["Ge", "8g", 0.175, 0.175, 0], ["O", "8h", 0.1937, 0.6937, 0.25], ["O", "8i", 0.1967, 0, 0.1439]], "relaxed_in": "r²SCAN", "starting_structure": "a calculated one from the Alexandria database"}, "values": {"sites": {"Ge": {"Vzz_1e21_V_per_m2": 1.46, "asymmetry": 0.11, "isotope": "73Ge", "quadrupole_coupling_size_MHz": 6.91, "highest_NQR_line_MHz": 1.15}, "O1": {"Vzz_1e21_V_per_m2": 12.5, "asymmetry": 0.54, "Vzz_axis": "at 24° to its shortest bond (to Ge)", "isotope": "17O", "quadrupole_coupling_size_MHz": 7.76, "highest_NQR_line_MHz": 2.22}, "O2": {"Vzz_1e21_V_per_m2": 12.0, "asymmetry": 0.59, "Vzz_axis": "at right angles to c", "isotope": "17O", "quadrupole_coupling_size_MHz": 7.42, "highest_NQR_line_MHz": 2.1}}}, "ground_state": {"method": "r²SCAN", "program": "dft", "energy_above_hull_meV_per_atom": 86, "magnetic_order": "none"}, "notes_on_the_results": {"notes": ["By Löwdin's projections, O1's p orbital along the axis of Vzz holds 1.49 electrons, and the two across it 1.79 each on average; O2's p orbital along the axis of Vzz holds 1.49 electrons, and the two across it 1.79 each on average. These counts move charge from anions to cations, so they compare only between sites with like neighbours, and to about 0.03 electron. In our tests such counts followed large changes of a gradient, but not always those of about 10%.", "The remaining notes are on the crystal's structure and ground state.", "The crystal's relaxation began in space group I-4 with 12 atoms in the primitive cell, and ended within 0.03 Å of the higher symmetry of space group I-4m2.", "The crystal lies 86 meV per atom above another structure of this formula, one from the Materials Project in space group P4_2/mnm."]}, "run_times": {"this_property": ["r²SCAN single point with electric field gradients (12 atoms, 180 k-points): 13 s on 4 vCPUs (AMD EPYC).", "r²SCAN single point (12 atoms, 180 k-points): 17 s on 4 vCPUs (AMD EPYC).", "Together these used 2.0 vCPU-minutes."]}}